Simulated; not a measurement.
{"title": "Selective deposition: binding and first reactions of SiCl₄ [silicon tetrachloride] on Si₀.₅Ge₀.₅(100)-(2×1), with one Cl on each dimer atom", "notation": "A star marks what is bound to the surface.", "series": [{"series": "Selective deposition: SiCl₄ [silicon tetrachloride] on each surface", "what_changes": "the surface"}, {"series": "Selective deposition: each precursor on Si₀.₅Ge₀.₅(100)-(2×1), with one Cl on each dimer atom", "what_changes": "the precursor"}], "method": {"slab": "The slab was cut from the bulk crystal, with 7 atomic layers and an H-capped back. The lowest 2 layers and their H are held. For this record DFT relaxed all but the 32 held atoms of the slab's 80 (Ge₂₈Si₂₈H₁₆Cl₈), in a periodic cell of 11.07 by 11.07 Å at 90° (1.22 nm²) that is 30 Å high.", "dft": "Plane-wave PAW DFT in our DFT code, with a cutoff of 510 eV (around which the plane waves fade out), a 2×2 mesh of k-points shifted from Γ by 0.5 and 0.5 of a step, Gaussian smearing of 0.01 eV and a dipole correction. Each gas is one molecule in a box, at the same cutoff. Structures were converged on r²SCAN+rVV10's own forces, to 0.03 eV/Å unless a doubt says otherwise, by our optimiser, in which a learned potential only chooses the next point. Each energy is then a single point with a search for lower electronic states, magnetic ones included. The values in HSE06-D3(BJ), optB88-vdW, rev-vdW-DF2 and ωB97M-V are such single points on r²SCAN+rVV10's structures, and not those methods' own minima or saddles. VASP 6.6.1 repeated r²SCAN+rVV10's single points, with its own PAW datasets and a cutoff of 600 eV. ωB97M-V was run only where r²SCAN+rVV10 gives the slab a gap of over 1.2 eV in all the states concerned.", "search_for_poses": "Poses of the whole molecule were proposed by the learned potential PET-MAD-S 1.6.0 and another learned potential, from 208 starts and by brief heating. DFT relaxed 6 of the lowest. The bound state is the lowest that stayed whole, of those and of the reactions' own starts, and a lower one may exist.", "search_for_reactions": "The sorts of reaction were chosen by rule, from the molecule's groups and the face's sites. Each was searched with the potential PET-MAD (PET-MAD-S 1.6, learned from r²SCAN without spin), with D3(BJ) added, from many docked starts at a few sites of each kind and from the lowest poses, by climbing from half-made bonds and by driving them. A second search with a learned potential proposed further paths. DFT followed the likeliest paths of the likeliest sorts, going by their tops and by how firmly their products are held. A product is its own path's, and a lower one may lie at another site. A saddle has a negative curvature in DFT, and was followed down on both sides. No barrier was searched for between the gas, the bound state and a path's own start. A lower path, or another reaction altogether, may exist.", "warnings": "The optimiser's points go through the program's interface for dynamics, which can warn of a trajectory's energy whenever the search jumps to an unrelated structure. A real change of electronic state at a given structure shows against its single point, and is then listed as a doubt.", "states": "All of these are r²SCAN+rVV10's, unless a key names another method. An atom's number is its place in the cell, and a bonded neighbour is any atom within about 1.3 times the sum of the covalent radii, which at a saddle can be a mere contact. Energies count from the surface before the step, with any arriving gas far away. An imaginary wavenumber is from DFT's curvature along a direction that the optimiser's model gave, so its size is a lower limit. Bader's charges are left out where their basins were doubtful, and on a slab with covalent bonds between like atoms, where their signs can mislead. Löwdin's are on another scale, and are too positive by the electrons that their orbitals miss, as their mean shows. A slab's gap and edges are those of the whole thin slab at its k-points, surface states and underside included, so they aren't the material's own. Those points omit Γ, so they can overstate even the slab's gap, and serve only to compare states. Where a molecule has no bound empty level, its LUMO is a state of its box. The dipole is the whole cell's, and is positive where its positive end is on top. Lists of vibrations hold the other atoms still, and so can give a smaller imaginary one. Positions are those of the molecule and the atoms that hold it, with the vacuum along +z."}, "known_errors": ["This method's transition states missed our check against measurements: r²SCAN+rVV10 put 18 of 19, mostly of small molecules on silicon and metals, lower against the gas than experiments do, and was off by 0.38 eV on average (76% of their mean size, or 3.7 decades in a rate at 250 °C), and rev-vdW-DF2 by 0.30 eV (59%). A second check judged r²SCAN+rVV10's mean errors by pass marks that we fixed beforehand. Its measurements are mostly of small molecules, and its desorptions mostly of weakly bound ones, near 200 K. The 55 free-energy barriers to desorption from metals were 22% off, mostly too high, which passes, but is no better than guessing one value for all (rev-vdW-DF2 was 30% off, mostly too low, and misses). Without Au and Ag r²SCAN+rVV10's error is 32%, which would miss. The 31 on bare oxides and graphite were 18% off, which passes (rev-vdW-DF2 was 29% off, and misses). The 20 prefactors of desorption were 1.5 decades off, mostly too high, which only just passes, but is no better than guessing one value for all. The 16 free-energy barriers to a first reaction on metals were 26% off, mostly too low, which misses (rev-vdW-DF2 was 26% off, mostly too low, and misses). The 14 free-energy barriers to a layer's decomposition on metals were 51% off, mostly too high, which misses, and is no better than guessing one value for all (rev-vdW-DF2 was 50% off, and misses). The worst was four times too high, in a perfect layer that left its fragments no free site, and 3 more layers gave no value. The 10 chances that a precursor reacts at a collision were 4.2 decades off, too high in 8, which misses, and is no better than guessing one value for all (rev-vdW-DF2 was 4.0 decades off, too high in 8, and misses). About half of those references are our estimates from the dose that saturates a face, whereas the calculation is for its best site. The 12 chances that H₂ or CH₄ reacts at a collision with a metal were 1.6 decades off, too high in 12, which passes (rev-vdW-DF2 was 1.0 decades off, too high in 10, and passes). The 43 full layers' densities were 27% off, which misses. On metals the outcome was right for 42 of 43 molecules that react on heating, and 18 of 27 that leave whole, which misses. Another 5 of its slowest cases hadn't ended. No rate was checked for a precursor of Mo, Ru or Hf, on a native oxide, or for any precursor on a layer.", "In r²SCAN+rVV10, 39 bound states moved by 0.02 eV on average (1% of the binding), and by 0.2 eV at most. The tops of 34 fastest reactions moved by 0.11 eV (11% of the barrier): four were lower by 0.1 to 0.5 eV, and three were higher, the worst by 0.8 and 1.2 eV. Once a slower reaction's top fell by 0.5 eV, which made it the fastest. Both searches share their potentials and their rules for sites, so they can miss the same path.", "Outside the rates, energies are electronic ones, extrapolated to no smearing, with no zero-point, thermal or entropy terms and no spin–orbit coupling. They hold for this slab and coverage, and the slab's size wasn't varied for this case.", "The face is one ideal slab, without steps, defects or impurities other than any that its description names, and it carries one such molecule in each cell.", "These are calculated steps on ideal slabs, and no forecast of whether or where a film grows, even where the methods agree. A rule that we built on such steps called 22 of 50 published cases of selective deposition rightly (44%), where always saying “no selectivity” gets 25."], "doubts": ["The alloy is one random arrangement, with each layer half Ge and every dimer Si–Ge, whereas Ge gathers at a real face."], "binding": {"value": {"quantity": "adsorption energy, which is negative where it binds. With its sign turned it's the barrier to desorption, if none lies in the way of adsorption", "eV": {"r²SCAN+rVV10": -0.29, "HSE06-D3(BJ)": -0.36, "optB88-vdW": -0.38, "rev-vdW-DF2": -0.26, "ωB97M-V": -0.32, "r²SCAN+rVV10 in VASP": -0.3}, "agreement": "The slab's 5 methods with dispersion agree on the sign, and span 0.12 eV, or 41% of r²SCAN+rVV10's value."}, "relaxed_poses_above_the_lowest_in_r²SCAN+rVV10_eV": "0.00, 0.00, 0.01, 0.01, 0.01, 0.01. These are the relaxations' own energies, before any search for a lower magnetic state.", "held_by": "no bond or hydrogen bond, going by distances", "shortest_distances_Å": {"its Cl to the face's Cl": 3.62}, "states": {"the surface alone": {"bonded_neighbours_Å": {"Cl74": "Ge50 2.16", "Cl79": "Si55 2.05"}, "loewdin_charges_e": {"Cl74": -0.22, "Cl79": -0.17, "mean of all atoms": 0.04}, "gap_eV": {"r²SCAN+rVV10": 1.48, "HSE06-D3(BJ)": 1.89}, "band_edges_from_the_vacuum_eV": {"r²SCAN+rVV10": {"highest_filled": -6.31, "lowest_empty": -4.83}, "HSE06-D3(BJ)": {"highest_filled": -6.61, "lowest_empty": -4.71}}, "dipole_e_Å": -0.9}, "the free molecule": {"bonded_neighbours_Å": {"Cl82": "Si81 2.02", "Cl84": "Si81 2.02", "Cl85": "Si81 2.02"}, "loewdin_charges_e": {"Cl82": -0.2, "Cl84": -0.2, "Cl85": -0.2, "mean of all atoms": 0.08}, "homo_lumo_gap_eV": {"r²SCAN+rVV10": 7.08, "HSE06-D3(BJ)": 7.89}}, "the bound molecule": {"bonded_neighbours_Å": {"Cl74": "Ge50 2.16", "Cl79": "Si55 2.05", "Cl82": "Si81 2.02", "Cl84": "Si81 2.03", "Cl85": "Si81 2.02"}, "loewdin_charges_e": {"Cl74": -0.22, "Cl79": -0.17, "Cl82": -0.2, "Cl84": -0.2, "Cl85": -0.2, "mean of all atoms": 0.04}, "gap_eV": {"r²SCAN+rVV10": 1.48, "HSE06-D3(BJ)": 1.89}, "dipole_e_Å": -0.91}}, "vibrations": {"method": "r²SCAN+rVV10, harmonic, with imaginary wavenumbers written as negative", "moving_atoms": "Cl4Si", "zero_point_energy_less_the_reactants_eV": 0.01, "wavenumbers_per_cm": [614, 608, 604, 415, 218, 218, 217, 148, 147, 44, 34, 30, 21, 15, 9]}, "positions_Å": "Ge50 8.81 7.78 15.07; Si55 11.54 10.61 15.07; Cl74 8.20 8.32 17.08; Cl79 11.03 11.16 16.98; Si81 9.26 9.38 20.62; Cl82 10.92 8.67 19.70; Cl83 9.73 9.94 22.51; Cl84 8.55 10.99 19.61; Cl85 7.84 7.94 20.67"}, "reactions": [{"sort": "scission of its Si–Cl bond", "equation": "SiCl₄ → SiCl₃* + Cl*, opening one of the face's Si–Ge bonds", "reacting_bonds": {"where_the_path's_search_began": "with the molecule's Si brought to a Ge atom bonded to one Cl and three Si, and its Cl to a Si atom bonded to one Cl and three Ge, across the bond between those", "bonds_to_form": ["Si81–Ge50", "Cl82–Si53"], "bonds_to_break": ["Si81–Cl82", "Ge50–Si53"]}, "outcome": "One saddle was found on the path.", "values": [{"quantity": "barrier, from the bound molecule to the highest saddle", "eV": {"r²SCAN+rVV10": 3.14, "HSE06-D3(BJ)": 3.11, "optB88-vdW": 2.8, "rev-vdW-DF2": 2.82, "r²SCAN+rVV10 in VASP": 3.15}, "agreement": "The slab's 4 methods with dispersion span 0.34 eV, or 11% of r²SCAN+rVV10's value."}, {"quantity": "energy of the highest saddle, from the reactants apart", "eV": {"r²SCAN+rVV10": 2.86, "HSE06-D3(BJ)": 2.76, "optB88-vdW": 2.41, "rev-vdW-DF2": 2.56, "r²SCAN+rVV10 in VASP": 2.86}, "agreement": "The slab's 4 methods with dispersion agree on the sign, and span 0.45 eV, or 16% of r²SCAN+rVV10's value."}, {"quantity": "reaction energy with all the products on the surface, from the reactants apart", "eV": {"r²SCAN+rVV10": 1.36, "HSE06-D3(BJ)": 1.19, "optB88-vdW": 1.1, "rev-vdW-DF2": 1.27, "r²SCAN+rVV10 in VASP": 1.34}, "agreement": "The slab's 4 methods with dispersion agree on the sign, and span 0.26 eV, or 19% of r²SCAN+rVV10's value."}], "notes": ["HSE06-D3(BJ)'s values are less sure, since the program warned of the saddle (dispersion reference change)."], "states": [{"state": "the path's start", "is": "a minimum", "energy_eV": -0.28, "lengths_Å": {"Si81–Ge50": 5.63, "Cl82–Si53": 5.02, "Si81–Cl82": 2.02, "Ge50–Si53": 2.46}, "bonded_neighbours_Å": {"Ge50": "Cl74 2.16, Si47 2.40, Si42 2.41, Si53 2.46", "Si53": "Cl77 2.04, Ge46 2.38, Ge45 2.39, Ge50 2.46", "Si81": "Cl82 2.02, Cl85 2.02, Cl83 2.02, Cl84 2.02", "Cl82": "Si81 2.02"}, "loewdin_charges_e": {"Ge50": 0.24, "Si53": 0.45, "Si81": 1.17, "Cl82": -0.2, "mean of all atoms": 0.04}, "gap_eV": {"r²SCAN+rVV10": 1.48, "HSE06-D3(BJ)": 1.89}, "dipole_e_Å": -0.92}, {"state": "the saddle", "is": "a saddle", "energy_eV": 2.86, "lengths_Å": {"Si81–Ge50": 2.94, "Cl82–Si53": 2.42, "Si81–Cl82": 2.19, "Ge50–Si53": 3.59}, "angles_deg": {"Cl82–Si81–Ge50": 77, "Si53–Ge50–Si81": 77, "Si81–Cl82–Si53": 124, "Ge50–Si53–Cl82": 62}, "imaginary_wavenumber_per_cm": 112, "bonded_neighbours_Å": {"Ge50": "Cl74 2.25, Si42 2.42, Si47 2.50, Si81 2.94", "Si53": "Cl77 2.03, Cl82 2.42, Ge46 2.36, Ge45 2.41", "Si81": "Cl85 2.01, Cl84 2.03, Cl83 2.06, Cl82 2.19, Ge50 2.94", "Cl82": "Si81 2.19, Si53 2.42"}, "loewdin_charges_e": {"Ge50": 0.0, "Si53": 0.59, "Si81": 1.07, "Cl82": -0.06, "mean of all atoms": 0.04}, "gap_eV": {"r²SCAN+rVV10": 1.17, "HSE06-D3(BJ)": 1.61}, "dipole_e_Å": -0.73}, {"state": "the path's end", "is": "a minimum", "energy_eV": 1.36, "lengths_Å": {"Si81–Ge50": 2.45, "Cl82–Si53": 2.07, "Si81–Cl82": 3.07, "Ge50–Si53": 3.98}, "bonded_neighbours_Å": {"Ge50": "Cl74 2.25, Si42 2.45, Si81 2.45, Si47 2.48", "Si53": "Cl77 2.03, Cl82 2.07, Ge45 2.36, Ge46 2.38", "Si81": "Cl84 2.03, Cl85 2.03, Cl83 2.04, Ge50 2.45", "Cl82": "Si53 2.07"}, "loewdin_charges_e": {"Ge50": 0.19, "Si53": 0.67, "Si81": 0.94, "Cl82": -0.15, "mean of all atoms": 0.04}, "gap_eV": {"r²SCAN+rVV10": 1.51, "HSE06-D3(BJ)": 1.92}, "dipole_e_Å": -0.8}], "vibrations_at_its_top": {"method": "r²SCAN+rVV10, harmonic, with imaginary wavenumbers written as negative", "moving_atoms": "Cl4GeSi2", "zero_point_energy_less_the_reactants_eV": -0.01, "wavenumbers_per_cm": [630, 544, 470, 452, 368, 326, 251, 224, 221, 210, 186, 176, 166, 139, 124, 106, 77, 71, 49, 36, -100]}, "positions_Å": {"the saddle": "Si42 6.99 6.83 13.83; Ge45 9.56 4.25 13.82; Ge46 12.49 7.01 13.88; Si47 9.63 9.58 14.06; Ge50 8.38 7.93 15.47; Si53 11.07 5.59 15.12; Cl74 6.35 8.72 16.05; Cl77 11.95 4.17 16.28; Si81 9.35 7.60 18.23; Cl82 11.10 7.10 17.01; Cl83 10.47 7.52 19.96; Cl84 8.61 9.48 18.34; Cl85 8.10 6.03 18.39", "the path's end": "Si42 7.06 6.81 13.93; Ge45 9.71 4.07 13.76; Ge46 12.30 7.04 13.95; Si47 9.66 9.73 14.00; Ge50 8.24 8.32 15.45; Si53 11.00 5.46 15.16; Cl74 6.13 8.80 16.08; Cl77 12.45 4.64 16.32; Si81 8.85 8.52 17.82; Cl82 9.52 5.79 16.58; Cl83 10.85 8.33 18.14; Cl84 8.31 10.38 18.40; Cl85 7.84 7.21 18.99"}}], "rates": {"about": "Rates are by transition-state theory, from each named method's energies on r²SCAN+rVV10's structures, with a value for each temperature. The spread is the range of the methods' logarithms. rev-vdW-DF2 and optB88-vdW are close kin, so their agreement shows little. Gases are ideal, with their translation, rigid rotation, symmetry number and spin. Calculated vibrations are r²SCAN+rVV10's harmonic ones, of the whole molecule and of the surface's light atoms that it engages. A small imaginary one counts as real, and any under 50 cm⁻¹ is raised to that. Every site is taken to cover 0.2 nm², to match the calculated one, to ignore its neighbours and to trap each molecule that strikes it while it's empty. Desorption follows from that by detailed balance. “At once” marks a constant over kT/h, about 10¹³ s⁻¹, where this theory fails and no spread is given. A reaction's rate is how fast an unreacted site is converted for good, if that were its only reaction. A product can fall back until its by-product leaves, or until a further step uses it up, which is assumed to take a second. Only the time that a site spends unreacted is counted, so a rate can exceed that step's. The rate includes the wait for a molecule, so it can't exceed the collisions, and methods that all reach that limit may still differ on the barrier. Tunnelling, other conformers and a weakly bound molecule's free gliding are left out, so the spread isn't the whole error. These are single steps on an ideal face, and not rates of growth.", "celsius": [150, 250, 350, 450], "gas_pressure_Pa": 10, "log10_collisions_with_a_site_per_second": [4.3, 4.2, 4.2, 4.2], "the_whole_molecule": {"vibrations": "calculated", "entropy_of_adsorption_J_per_mol_K_at_250_C_and_1_bar": -145, "desorption": {"log10_rate_constant_per_second": {"r²SCAN+rVV10": ["at once", "at once", "at once", "at once"], "rev-vdW-DF2": ["at once", "at once", "at once", "at once"], "optB88-vdW": [12.3, 13.0, "at once", "at once"], "HSE06-D3(BJ)": [12.7, "at once", "at once", "at once"], "ωB97M-V": ["at once", "at once", "at once", "at once"]}}, "log10_share_of_sites_taken_if_it_did_not_react": {"r²SCAN+rVV10": [-9.2, -9.7, -10.0, -10.2], "rev-vdW-DF2": [-9.6, -10.0, -10.2, -10.4], "optB88-vdW": [-8.1, -8.7, -9.2, -9.5], "HSE06-D3(BJ)": [-8.4, -9.0, -9.4, -9.7], "ωB97M-V": [-8.8, -9.3, -9.7, -9.9], "spread": [1.5, 1.3, 1.0, 0.9]}}, "reactions": [{"equation": "SiCl₄ → SiCl₃* + Cl*, opening one of the face's Si–Ge bonds", "note": "By r²SCAN+rVV10 at 350 °C its product mostly falls back, so its rate rests on the assumed further step, and would be higher if that is quicker.", "vibrations": "calculated", "over_its_transition_state_from_the_bound_molecule": {"log10_prefactor_per_second_at_250_C": 12.2, "arrhenius_activation_energy_eV_at_250_C": {"r²SCAN+rVV10": 3.13, "rev-vdW-DF2": 2.81, "optB88-vdW": 2.79, "HSE06-D3(BJ)": 3.1}, "log10_rate_constant_per_second": {"r²SCAN+rVV10": [-25.1, -18.0, -13.1, -9.6], "rev-vdW-DF2": [-21.3, -14.9, -10.6, -7.4], "optB88-vdW": [-21.0, -14.7, -10.4, -7.3], "HSE06-D3(BJ)": [-24.8, -17.7, -12.9, -9.4], "spread": [4.1, 3.3, 2.7, 2.3]}}, "log10_reverse_rate_constant_per_second": {"r²SCAN+rVV10": [-4.3, -0.9, 1.4, 3.0], "rev-vdW-DF2": [-1.9, 1.1, 3.0, 4.5], "optB88-vdW": [-2.1, 0.9, 2.9, 4.3], "HSE06-D3(BJ)": [-5.1, -1.6, 0.8, 2.6], "spread": [3.2, 2.7, 2.2, 1.9]}, "log10_rate_of_first_reaching_its_product_per_site_per_second": {"r²SCAN+rVV10": [-34.3, -27.7, -23.1, -19.8], "rev-vdW-DF2": [-30.9, -24.9, -20.8, -17.8], "optB88-vdW": [-29.1, -23.4, -19.6, -16.7], "HSE06-D3(BJ)": [-33.2, -26.7, -22.3, -19.1], "spread": [5.2, 4.3, 3.5, 3.1]}, "log10_rate_per_site_per_second": {"r²SCAN+rVV10": [-34.3, -27.7, -24.5, -22.9], "rev-vdW-DF2": [-30.9, -26.0, -23.8, -22.3], "optB88-vdW": [-29.1, -24.3, -22.4, -21.1], "HSE06-D3(BJ)": [-33.2, -26.7, -23.2, -21.7], "spread": [5.2, 3.4, 2.1, 1.8]}}]}, "run_times": ["relaxations with a learned potential, and not DFT, 2 runs (85 atoms): 1 to 21 s each on one shared H100.", "anneals by molecular dynamics, and relaxations with a learned potential, and not DFT, 2 runs (85 atoms): 41 to 43 s each on one shared H100.", "search for poses with the learned potential PET-MAD-S 1.6.0 and D3 (85 atoms): 1,423 s on 16 vCPUs (AMD EPYC).", "r²SCAN+rVV10 relaxation in our DFT code, with the learned potential PET-MAD choosing the steps, 9 runs (80 to 85 atoms): 41 to 176 s each on 16 vCPUs (AMD EPYC, Intel Xeon).", "r²SCAN+rVV10 single point in our DFT code, with a search for lower electronic states, 7 runs (80 to 85 atoms): 84 to 339 s each on 16 vCPUs (AMD EPYC, Intel Xeon).", "r²SCAN+rVV10 relaxation of a molecule in our DFT code, with the learned potential PET-MAD choosing the steps (5 atoms): 15 s on 8 vCPUs (AMD EPYC).", "r²SCAN+rVV10 single point of a molecule in our DFT code, with a search for lower electronic states (5 atoms): 18 s on 8 vCPUs (AMD EPYC).", "search for the step's paths with the learned potential PET-MAD and D3(BJ) (85 atoms): 2,444 s on 16 vCPUs (AMD EPYC).", "first guesses at the step's saddles with the learned potential PET-MAD and D3(BJ) (85 atoms): 391 s on 16 vCPUs (AMD EPYC).", "searches for saddles and their ends with a learned potential, and not DFT, 3 runs (85 atoms): 23 to 296 s each on one shared H100.", "checks of the proposed structures with the learned potential PET-MAD and D3(BJ) (85 atoms): 48 s on 8 vCPUs (AMD EPYC).", "r²SCAN+rVV10 search for saddles and their ends in our DFT code, with the learned potential PET-MAD choosing the steps (85 atoms): 713 s on 32 vCPUs (AMD EPYC).", "rev-vdW-DF2 single point of a molecule in our DFT code, with a search for lower electronic states (5 atoms): 26 s on 8 vCPUs (AMD EPYC).", "optB88-vdW single point of a molecule in our DFT code, with a search for lower electronic states (5 atoms): 21 s on 8 vCPUs (AMD EPYC).", "HSE06-D3(BJ) single point of a molecule in our DFT code, with a search for lower electronic states (5 atoms): 29 s on 8 vCPUs (AMD EPYC).", "rev-vdW-DF2 single point in our DFT code, with a search for lower electronic states, 2 runs (80 to 85 atoms): 57 to 109 s each on 16 vCPUs (AMD EPYC, Intel Xeon).", "optB88-vdW single point in our DFT code, with a search for lower electronic states, 2 runs (80 to 85 atoms): 64 to 140 s each on 16 vCPUs (AMD EPYC, Intel Xeon).", "HSE06-D3(BJ) single point in our DFT code, with a search for lower electronic states, 2 runs (80 to 85 atoms): 371 to 1,827 s each on 16 vCPUs (AMD EPYC, Intel Xeon).", "rev-vdW-DF2 single points on 3 structures in our DFT code, with a search for lower electronic states (85 atoms): 671 s on 16 vCPUs (Intel Xeon).", "optB88-vdW single points on 3 structures in our DFT code, with a search for lower electronic states (85 atoms): 456 s on 16 vCPUs (AMD EPYC).", "HSE06-D3(BJ) single points on 3 structures in our DFT code, with a search for lower electronic states (85 atoms): 1,902 s on 16 vCPUs (AMD EPYC).", "r²SCAN+rVV10 force constants by finite differences in our DFT code, 5 runs (80 to 85 atoms): 133 to 2,160 s each on 16 vCPUs (AMD EPYC, Intel Xeon).", "r²SCAN+rVV10 force constants by finite differences in our DFT code (5 atoms): 88 s on 8 vCPUs (AMD EPYC).", "ωB97M-V single point in our DFT code, with a search for lower electronic states, 2 runs (80 to 85 atoms): 1,975 to 2,903 s each on 16 vCPUs (AMD EPYC).", "ωB97M-V single point of a molecule in our DFT code, with a search for lower electronic states (5 atoms): 85 s on 8 vCPUs (AMD EPYC)."]}